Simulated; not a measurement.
{"material": "amorphous Ho₂Mg₂O₅ on monolayer MoSe₂", "family": "amorphous insulators on monolayer channels", "design": {"channel": "MoSe2", "host": "Mg", "guest": "Ho", "share": 0.5, "nitrogen": 0}, "what": "one periodic stack of amorphous Ho₂Mg₂O₅ and monolayer MoSe₂, with two interfaces", "formula": "Ho30Mg30Mo12H8O79Se24", "method": "A stack is periodic, with one perfect trigonal prismatic sheet of 12 formula units between the two faces of a film of the insulator. The film was melted and quenched alone by the learned potential PET-MAD, with every mass set to 25 u, and four hydrogens on each face, which extra anions balance (two H₂O in an oxide). Restraints kept it within 21 Å, the anions apart, and each hydrogen on an anion near its face. That potential, with D3's dispersion, laid the sheet on the film and set the stack's height. Then r²SCAN+rVV10 relaxed its atoms for up to about eight steps at Γ, and r²SCAN at one other k-point lined up the sheet and the film's middle by the potentials at their atoms. The insulator's edges are medians over 6 cells of the glass alone, which PET-MAD quenched and r²SCAN relaxed. They are from PBE0 with 1/ε∞ of exact exchange, in one snapshot of PET-MAD's zero-point and 300 K vibrations. The sheet is cut from the 2H crystal, as r²SCAN+rVV10 relaxes that. Its edges are the free sheet's in HSE06, each moved as spin–orbit coupling moves r²SCAN's. The code is our DFT code, but for the crystal, the spin–orbit shifts and the glass's ε∞, which are VASP's.", "check_against_measurements": {"summary": "This method failed its check, against 20 barriers for holes by photoemission on MoS₂ and WS₂ of one or more layers. A change of insulator was 1.31 eV off (root mean square), where 0.5 was allowed and predicting no change gives 1.28. The values were 1.0 eV off, and the worst, one each of TiO₂ and ZnO, 2.5 eV. Three changes of channel on silica were 0.95 eV off, against 0.57. Six conduction edges by internal photoemission were from 0.4 eV too low to 1.4 eV too high. These figures are from before hydrogen was tethered to the anions in the melt. The channel's gap, which the barrier for electrons subtracts, is unchecked, as are the density, the permittivity and the bonds.", "properties": {}}, "known_limit": "Where our DFT code holds a lanthanide's 4f shell in the core, it uses pslibrary's PAW files with an added f projector. That projector was set by agreement with VASP, so a repeat in VASP isn't wholly independent.", "caveats": ["The barriers rest on the dipoles of the film's faces, which the potential and the assumed amount of hydrogen set, and the standard errors leave that out. The potential feels no long-range field, and nothing keeps a film unpolarised. So a stack's barriers are for the film's middle, between faces whose own can differ by 2 eV. An insulator that is grown on a sheet may meet it quite differently, and its screening of the sheet's gap isn't included.", "A stack has a gap if r²SCAN gives it over 0.3 eV at its one k-point. The others are averaged in, and the mean is unsound if they are the majority.", "The learned potential treated Ho as Y. DFT has Ho with its 4f shell in the core, so the edges leave out any 4f levels.", "By our own rule, a cell is partly crystallised if its cations' strongest Bragg peak is over half a perfect crystal's. Glassy ones have 0.15 to 0.4 of it, and some lie between.", "The hybrid's gaps of these glasses can miss those of real films by about 2 eV either way. Silica's is 9.9 eV against a measured 8.9 (Afanas'ev and Stesmans, 2000).", "The quick quench leaves defects in some films, such as molecules of water, or silicon with under four anions."], "this_stack": {"electron_barrier_ev": 2.496, "hole_barrier_ev": 1.435, "r2scan_gap_at_one_k_point_ev": 1.819}, "mean_of_all_stacks": {"electron_barrier_ev": 3.032, "hole_barrier_ev": 0.902, "percent_with_a_gap": 100.0}, "partly_crystallised": false, "strongest_bragg_peak_of_the_cations": 0.175, "closest_pair_across_without_hydrogen": {"atoms": "Se–O", "angstrom": 3.07}, "hydrogens_on_no_anion": 0, "oxygens_with_two_or_more_hydrogens": 0, "quench_ps": 15.0, "structure_from_learned_potential": {"lattice_angstrom": [[11.46, 0.0, 0.0], [-5.73, 9.924, 0.0], [0.0, 0.0, 26.661]], "sites_fractional": [["Mo", 0.1564, 0.6807, 0.0577], ["Se", 0.8235, 0.3477, 0.9944], ["Se", 0.8218, 0.348, 0.1183], ["Mo", 0.3229, 0.0136, 0.0577], ["Se", 0.9901, 0.6808, 0.9954], ["Se", 0.9883, 0.6792, 0.1196], ["Mo", 0.1556, 0.1797, 0.0582], ["Se", 0.8224, 0.8455, 0.9951], ["Se", 0.822, 0.8472, 0.1192], ["Mo", 0.3231, 0.5158, 0.0591], ["Se", 0.9911, 0.181, 0.995], ["Se", 0.988, 0.1794, 0.1193], ["Mo", 0.4877, 0.8457, 0.057], ["Se", 0.1569, 0.5136, 0.9959], ["Se", 0.1541, 0.5132, 0.1203], ["Mo", 0.4894, 0.3468, 0.0578], ["Se", 0.1564, 0.0138, 0.9958], ["Se", 0.1557, 0.0128, 0.1199], ["Mo", 0.6549, 0.6804, 0.0575], ["Se", 0.3222, 0.3495, 0.9979], ["Se", 0.3226, 0.3469, 0.1203], ["Mo", 0.8233, 0.0132, 0.0565], ["Se", 0.488, 0.6789, 0.9955], ["Se", 0.4905, 0.6824, 0.1205], ["Mo", 0.6556, 0.182, 0.0563], ["Se", 0.3218, 0.8471, 0.9952], ["Se", 0.3228, 0.8468, 0.1196], ["Mo", 0.8221, 0.5139, 0.0569], ["Se", 0.4877, 0.1801, 0.9948], ["Se", 0.4906, 0.1811, 0.1198], ["Mo", 0.9891, 0.8466, 0.0576], ["Se", 0.6547, 0.5132, 0.9951], ["Se", 0.6557, 0.5137, 0.1192], ["Mo", 0.9892, 0.3469, 0.0574], ["Se", 0.6555, 0.013, 0.9947], ["Se", 0.6561, 0.0157, 0.1166], ["Ho", 0.4103, 0.5858, 0.6726], ["Ho", 0.2488, 0.4353, 0.8691], ["O", 0.0324, 0.8822, 0.3717], ["O", 0.3447, 0.6367, 0.2669], ["Mg", 0.4201, 0.5185, 0.2831], ["Ho", 0.1833, 0.7172, 0.816], ["Mg", 0.9648, 0.431, 0.5694], ["O", 0.6584, 0.2503, 0.259], ["Ho", 0.4538, 0.256, 0.697], ["O", 0.6324, 0.2699, 0.7342], ["Ho", 0.1236, 0.2899, 0.6366], ["Mg", 0.094, 0.4838, 0.7124], ["O", 0.3695, 0.1416, 0.3319], ["O", 0.2355, 0.6109, 0.8652], ["O", 0.0952, 0.6672, 0.3719], ["O", 0.6158, 0.9902, 0.723], ["O", 0.3649, 0.2461, 0.5415], ["O", 0.9226, 0.4742, 0.4487], ["Ho", 0.5531, 0.987, 0.6432], ["O", 0.8623, 0.8013, 0.6822], ["O", 0.6922, 0.2832, 0.3718], ["Mg", 0.4641, 0.2585, 0.4813], ["Ho", 0.9483, 0.9526, 0.6164], ["Mg", 0.8982, 0.6449, 0.6247], ["O", 0.8092, 0.5257, 0.6836], ["Mg", 0.7404, 0.6273, 0.2838], ["O", 0.0138, 0.4145, 0.6399], ["O", 0.6108, 0.6833, 0.3004], ["Ho", 0.1346, 0.6861, 0.4511], ["O", 0.4306, 0.3654, 0.2591], ["O", 0.9765, 0.6415, 0.7947], ["O", 0.4303, 0.131, 0.8376], ["O", 0.1027, 0.1398, 0.3327], ["Ho", 0.242, 0.0305, 0.3908], ["Mg", 0.6554, 0.4425, 0.3859], ["Mg", 0.2767, 0.3576, 0.7639], ["O", 0.4296, 0.721, 0.5359], ["Ho", 0.8703, 0.4415, 0.2622], ["O", 0.2201, 0.4163, 0.7052], ["O", 0.5625, 0.0097, 0.3221], ["Mg", 0.2977, 0.5239, 0.5307], ["Mg", 0.7345, 0.1234, 0.3645], ["Ho", 0.1472, 0.1523, 0.5116], ["Ho", 0.9386, 0.8123, 0.7756], ["O", 0.3831, 0.7703, 0.6594], ["O", 0.3317, 0.9106, 0.4255], ["O", 0.2693, 0.4096, 0.3343], ["O", 0.2589, 0.1901, 0.6519], ["O", 0.8814, 0.9713, 0.7761], ["O", 0.0033, 0.1516, 0.5743], ["O", 0.7735, 0.8612, 0.3969], ["Mg", 0.5476, 0.1735, 0.3188], ["Mg", 0.6954, 0.6102, 0.6901], ["O", 0.8683, 0.7571, 0.5708], ["O", 0.1999, 0.5223, 0.4194], ["O", 0.5463, 0.287, 0.6189], ["Ho", 0.5239, 0.814, 0.2841], ["O", 0.9758, 0.0191, 0.4679], ["Mg", 0.0548, 0.8236, 0.5379], ["O", 0.5457, 0.7231, 0.735], ["O", 0.8554, 0.2737, 0.5232], ["O", 0.7474, 0.5185, 0.2315], ["O", 0.1295, 0.9975, 0.5681], ["O", 0.3124, 0.2782, 0.8901], ["O", 0.3041, 0.2056, 0.4387], ["Mg", 0.2709, 0.0225, 0.7924], ["Ho", 0.2119, 0.5825, 0.3348], ["O", 0.3874, 0.0312, 0.6719], ["Ho", 0.4808, 0.9396, 0.4984], ["Ho", 0.0351, 0.3659, 0.467], ["O", 0.6957, 0.9552, 0.517], ["Mg", 0.7972, 0.0079, 0.4499], ["O", 0.1228, 0.314, 0.8105], ["O", 0.3132, 0.4639, 0.5997], ["O", 0.0659, 0.6525, 0.27], ["O", 0.1279, 0.8939, 0.8383], ["O", 0.5369, 0.5191, 0.3952], ["Ho", 0.6399, 0.7637, 0.5602], ["O", 0.2204, 0.8203, 0.5177], ["O", 0.9941, 0.4119, 0.3252], ["Ho", 0.7842, 0.5669, 0.5067], ["O", 0.101, 0.7457, 0.6236], ["Ho", 0.9128, 0.96, 0.3288], ["Ho", 0.2188, 0.8302, 0.6929], ["Ho", 0.2622, 0.7299, 0.5804], ["Mg", 0.8112, 0.1054, 0.565], ["O", 0.738, 0.6352, 0.7658], ["O", 0.3021, 0.1976, 0.7623], ["O", 0.8178, 0.4735, 0.5746], ["O", 0.817, 0.5585, 0.3384], ["Ho", 0.801, 0.336, 0.6706], ["Ho", 0.5815, 0.1014, 0.7851], ["Ho", 0.487, 0.4294, 0.5864], ["O", 0.4286, 0.9536, 0.5779], ["O", 0.2197, 0.3635, 0.4896], ["Mg", 0.0064, 0.7318, 0.3273], ["O", 0.4469, 0.7414, 0.3637], ["O", 0.5547, 0.1605, 0.5091], ["Mg", 0.4392, 0.3108, 0.8361], ["O", 0.9651, 0.7367, 0.4736], ["Ho", 0.9252, 0.1894, 0.7815], ["Mg", 0.7433, 0.1303, 0.2556], ["O", 0.3635, 0.9082, 0.7783], ["Mg", 0.6691, 0.2696, 0.5674], ["O", 0.9151, 0.3615, 0.74], ["Mg", 0.9262, 0.8541, 0.4324], ["O", 0.5908, 0.6263, 0.6299], ["O", 0.2169, 0.6638, 0.7388], ["O", 0.7591, 0.1611, 0.8223], ["O", 0.6278, 0.0285, 0.4282], ["Mg", 0.4348, 0.8075, 0.7396], ["Ho", 0.7931, 0.4721, 0.7728], ["O", 0.9886, 0.1029, 0.6847], ["O", 0.724, 0.175, 0.614], ["O", 0.8973, 0.2864, 0.2216], ["O", 0.7333, 0.9308, 0.6217], ["O", 0.8433, 0.1049, 0.3127], ["O", 0.8964, 0.2076, 0.4138], ["Mg", 0.0184, 0.2571, 0.3396], ["Ho", 0.3379, 0.0863, 0.5939], ["O", 0.6409, 0.4036, 0.8361], ["O", 0.646, 0.3956, 0.459], ["Mg", 0.9188, 0.4816, 0.3753], ["O", 0.1308, 0.5397, 0.5313], ["Mg", 0.1449, 0.0942, 0.7122], ["Ho", 0.3276, 0.4129, 0.4129], ["O", 0.4079, 0.4645, 0.8171], ["Mg", 0.4719, 0.9132, 0.3842], ["O", 0.9157, 0.8049, 0.2767], ["O", 0.5974, 0.5675, 0.5265], ["Mg", 0.598, 0.7038, 0.3757], ["Mg", 0.5542, 0.5846, 0.7755], ["O", 0.1313, 0.9273, 0.7361], ["Mg", 0.577, 0.3541, 0.2306], ["Ho", 0.7259, 0.2535, 0.4539], ["O", 0.6704, 0.9499, 0.2274], ["Ho", 0.7533, 0.9047, 0.7102], ["Mg", 0.2872, 0.2453, 0.3053], ["O", 0.496, 0.4629, 0.7124], ["H", 0.9403, 0.8106, 0.242], ["H", 0.1156, 0.698, 0.2404], ["H", 0.6817, 0.9351, 0.1928], ["H", 0.9813, 0.2908, 0.2153], ["H", 0.4337, 0.1051, 0.8716], ["H", 0.6792, 0.4417, 0.8682], ["H", 0.122, 0.917, 0.8724], ["H", 0.2845, 0.2102, 0.9154]]}, "structure_after_r2scan": {"lattice_angstrom": [[11.46, 0.0, 0.0], [-5.73, 9.924, 0.0], [0.0, 0.0, 26.661]], "sites_fractional": [["Mo", 0.1519, 0.7398, 0.058], ["Se", 0.8196, 0.4074, 0.9949], ["Se", 0.8207, 0.408, 0.12], ["Mo", 0.32, 0.0737, 0.0583], ["Se", 0.986, 0.7398, 0.9953], ["Se", 0.9844, 0.7392, 0.1204], ["Mo", 0.1535, 0.2405, 0.0566], ["Se", 0.8191, 0.9062, 0.9949], ["Se", 0.8186, 0.9068, 0.1192], ["Mo", 0.3183, 0.5745, 0.0578], ["Se", 0.9866, 0.241, 0.9942], ["Se", 0.9875, 0.2398, 0.1186], ["Mo", 0.4864, 0.9077, 0.0576], ["Se", 0.1523, 0.5744, 0.9952], ["Se", 0.1512, 0.5727, 0.1205], ["Mo", 0.4858, 0.4079, 0.0572], ["Se", 0.1531, 0.0718, 0.9955], ["Se", 0.1523, 0.0739, 0.1198], ["Mo", 0.6516, 0.7396, 0.0571], ["Se", 0.3194, 0.4103, 0.995], ["Se", 0.3187, 0.4071, 0.1197], ["Mo", 0.8194, 0.074, 0.0567], ["Se", 0.4849, 0.7406, 0.9951], ["Se", 0.4857, 0.7404, 0.1199], ["Mo", 0.6538, 0.2415, 0.0575], ["Se", 0.3188, 0.9068, 0.9956], ["Se", 0.3196, 0.9065, 0.1204], ["Mo", 0.8187, 0.5734, 0.0575], ["Se", 0.4861, 0.2402, 0.9955], ["Se", 0.4881, 0.2428, 0.1206], ["Mo", 0.9857, 0.906, 0.0576], ["Se", 0.6524, 0.5734, 0.9948], ["Se", 0.6522, 0.574, 0.1198], ["Mo", 0.9862, 0.4071, 0.0573], ["Se", 0.6522, 0.0742, 0.9948], ["Se", 0.654, 0.0756, 0.1193], ["Ho", 0.4083, 0.5698, 0.6725], ["Ho", 0.2416, 0.4098, 0.8648], ["O", 0.0382, 0.8735, 0.3713], ["O", 0.3361, 0.6282, 0.2693], ["Mg", 0.4147, 0.508, 0.2827], ["Ho", 0.1831, 0.6979, 0.8137], ["Mg", 0.968, 0.4178, 0.5695], ["O", 0.6533, 0.2415, 0.2605], ["Ho", 0.4591, 0.2407, 0.6966], ["O", 0.6363, 0.2517, 0.733], ["Ho", 0.1252, 0.2738, 0.6366], ["Mg", 0.094, 0.4658, 0.7125], ["O", 0.3745, 0.1385, 0.3351], ["O", 0.2235, 0.5821, 0.8627], ["O", 0.0996, 0.6553, 0.3712], ["O", 0.619, 0.9732, 0.7228], ["O", 0.367, 0.2317, 0.5423], ["O", 0.9298, 0.4609, 0.4475], ["Ho", 0.5544, 0.9727, 0.6433], ["O", 0.865, 0.7815, 0.6817], ["O", 0.7003, 0.2746, 0.3728], ["Mg", 0.4682, 0.2457, 0.4823], ["Ho", 0.948, 0.9384, 0.6167], ["Mg", 0.9042, 0.6369, 0.6272], ["O", 0.8084, 0.5066, 0.6837], ["Mg", 0.7366, 0.6182, 0.2825], ["O", 0.0132, 0.3936, 0.6395], ["O", 0.6051, 0.6722, 0.299], ["Ho", 0.1327, 0.6697, 0.4518], ["O", 0.4205, 0.3535, 0.2574], ["O", 0.9814, 0.624, 0.7887], ["O", 0.4303, 0.1097, 0.8378], ["O", 0.1034, 0.1307, 0.3325], ["Ho", 0.2461, 0.0203, 0.3927], ["Mg", 0.6593, 0.4332, 0.3877], ["Mg", 0.2807, 0.3401, 0.7609], ["O", 0.4314, 0.7072, 0.5378], ["Ho", 0.8639, 0.4342, 0.2625], ["O", 0.2208, 0.4002, 0.704], ["O", 0.5638, 0.0, 0.3228], ["Mg", 0.2975, 0.5102, 0.532], ["Mg", 0.7379, 0.1098, 0.3652], ["Ho", 0.1494, 0.1396, 0.5137], ["Ho", 0.9402, 0.7931, 0.77], ["O", 0.3893, 0.7574, 0.6591], ["O", 0.3359, 0.9043, 0.4265], ["O", 0.2751, 0.401, 0.3374], ["O", 0.266, 0.1782, 0.6522], ["O", 0.8791, 0.948, 0.773], ["O", 0.0049, 0.1355, 0.5745], ["O", 0.7779, 0.8499, 0.3959], ["Mg", 0.5503, 0.1648, 0.3216], ["Mg", 0.6927, 0.5897, 0.6896], ["O", 0.8719, 0.7429, 0.571], ["O", 0.2077, 0.5135, 0.4224], ["O", 0.5473, 0.2736, 0.6192], ["Ho", 0.5194, 0.8034, 0.2852], ["O", 0.982, 0.0038, 0.4688], ["Mg", 0.056, 0.8145, 0.5363], ["O", 0.5474, 0.7037, 0.7351], ["O", 0.8613, 0.2604, 0.5225], ["O", 0.7365, 0.5046, 0.2302], ["O", 0.1318, 0.9847, 0.5699], ["O", 0.3137, 0.2654, 0.8917], ["O", 0.308, 0.1955, 0.4397], ["Mg", 0.2724, 0.0016, 0.7914], ["Ho", 0.2189, 0.569, 0.341], ["O", 0.3939, 0.0179, 0.6723], ["Ho", 0.4847, 0.9291, 0.4991], ["Ho", 0.0384, 0.3533, 0.4674], ["O", 0.6956, 0.9398, 0.5179], ["Mg", 0.8016, 0.9943, 0.451], ["O", 0.1201, 0.2864, 0.8065], ["O", 0.3134, 0.4472, 0.6005], ["O", 0.0438, 0.6524, 0.2611], ["O", 0.1255, 0.8709, 0.8356], ["O", 0.5392, 0.5084, 0.3961], ["Ho", 0.6366, 0.7487, 0.5617], ["O", 0.2198, 0.8068, 0.5174], ["O", 0.001, 0.4051, 0.323], ["Ho", 0.7856, 0.5567, 0.5099], ["O", 0.1067, 0.729, 0.6263], ["Ho", 0.9183, 0.9499, 0.329], ["Ho", 0.228, 0.8148, 0.6933], ["Ho", 0.2643, 0.7201, 0.5795], ["Mg", 0.8133, 0.0925, 0.5649], ["O", 0.7393, 0.6161, 0.7647], ["O", 0.3094, 0.1809, 0.7627], ["O", 0.8197, 0.459, 0.5747], ["O", 0.8164, 0.5447, 0.3368], ["Ho", 0.803, 0.3192, 0.6699], ["Ho", 0.5837, 0.0853, 0.7837], ["Ho", 0.4859, 0.4144, 0.5876], ["O", 0.4289, 0.9406, 0.5781], ["O", 0.2203, 0.3487, 0.491], ["Mg", 0.006, 0.719, 0.3279], ["O", 0.4488, 0.732, 0.3645], ["O", 0.5597, 0.1477, 0.509], ["Mg", 0.4321, 0.2862, 0.8341], ["O", 0.9643, 0.7194, 0.4729], ["Ho", 0.923, 0.165, 0.7771], ["Mg", 0.7357, 0.1189, 0.2563], ["O", 0.3653, 0.8896, 0.7774], ["Mg", 0.6699, 0.2563, 0.5679], ["O", 0.9145, 0.3405, 0.7389], ["Mg", 0.9298, 0.8402, 0.4317], ["O", 0.5895, 0.6117, 0.631], ["O", 0.2228, 0.6458, 0.7384], ["O", 0.7598, 0.1372, 0.8195], ["O", 0.6331, 0.0188, 0.4293], ["Mg", 0.44, 0.7909, 0.74], ["Ho", 0.7943, 0.4546, 0.7703], ["O", 0.9945, 0.0875, 0.6841], ["O", 0.7233, 0.1587, 0.6137], ["O", 0.8858, 0.2781, 0.2203], ["O", 0.7355, 0.9138, 0.6225], ["O", 0.8425, 0.0906, 0.3111], ["O", 0.903, 0.1968, 0.4131], ["Mg", 0.0161, 0.2448, 0.3394], ["Ho", 0.3396, 0.0738, 0.5953], ["O", 0.6352, 0.3834, 0.8314], ["O", 0.6521, 0.3854, 0.4608], ["Mg", 0.9192, 0.4655, 0.3742], ["O", 0.1327, 0.5293, 0.5312], ["Mg", 0.151, 0.0785, 0.7112], ["Ho", 0.3308, 0.3988, 0.4153], ["O", 0.4046, 0.4454, 0.8162], ["Mg", 0.4755, 0.9044, 0.3857], ["O", 0.9094, 0.7944, 0.2766], ["O", 0.5986, 0.5539, 0.529], ["Mg", 0.5993, 0.6929, 0.3754], ["Mg", 0.5551, 0.5643, 0.7756], ["O", 0.1365, 0.9111, 0.7338], ["Mg", 0.5679, 0.3396, 0.2318], ["Ho", 0.7319, 0.2435, 0.4547], ["O", 0.6487, 0.9404, 0.2243], ["Ho", 0.7476, 0.8795, 0.7089], ["Mg", 0.2881, 0.2365, 0.3072], ["O", 0.4927, 0.4436, 0.7123], ["H", 0.9532, 0.7851, 0.2472], ["H", 0.1307, 0.6597, 0.2547], ["H", 0.6949, 0.9225, 0.198], ["H", 0.9719, 0.283, 0.2188], ["H", 0.4324, 0.0798, 0.8713], ["H", 0.6716, 0.4218, 0.8637], ["H", 0.1159, 0.8918, 0.8697], ["H", 0.2743, 0.1877, 0.9131]]}, "definitions": "The barrier for holes is the channel's valence edge less the insulator's, and that for electrons is the insulator's conduction edge less the channel's. By our own rule, the glass's valence edge passes over one filled level for every 20 anions, which in oxides usually puts it 0.2 to 0.7 eV under the highest, and with nitrogen can put it further. Its conduction edge passes over up to as many empty levels that are spread over fewer than ten atoms.", "run_times": ["r²SCAN and HSE06 on the channel in our DFT code, 2 runs (3 to 12 atoms): 10 to 58 s each on 16 vCPUs (AMD EPYC).", "melt, quench and vibrations of the glass with PET-MAD, 6 runs (108 atoms): 974 to 2,386 s each on 4 vCPUs (AMD EPYC, Intel Xeon).", "r²SCAN relaxation of the glass in our DFT code, 6 runs (108 atoms): 104 to 237 s each on 16 vCPUs (AMD EPYC).", "levels of the glass in our DFT code, once with HSE06 and twice with dielectric-dependent PBE0, 6 runs (108 atoms): 249 to 486 s each on 16 vCPUs (AMD EPYC, Intel Xeon).", "melt and quench of the film with PET-MAD, 16 runs (147 atoms): 894 to 2,949 s each on 4 vCPUs (AMD EPYC, Intel Xeon).", "relaxation of the sheet on the film with PET-MAD and D3, 16 runs (183 atoms): 288 to 731 s each on 4 vCPUs (AMD EPYC, Intel Xeon).", "r²SCAN+rVV10 relaxation of the stack in our DFT code, 16 runs (183 atoms): 102 to 398 s each on 16 vCPUs (AMD EPYC, Intel Xeon)."]}